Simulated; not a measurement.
{"formula": "C11H16Ag4I4N4", "space_group": "P2/c", "property": "Bader charges", "method": {"name": "r²SCAN+rVV10, with Bader's analysis of the density", "program": "our DFT code", "known_error": "In our tests on over 100 crystals, our DFT code's and VASP's mean charges of an element differed by 0.01 e in the median, and by about 0.3 e at most, in perchlorates, where our DFT code's match a calculation with all the electrons."}, "notes": ["Sites are numbered by element in the order of the structure's list, and are given only where an element's atoms differ by 0.05 e or more.", "A Bader charge is not an oxidation state: in a salt it's usually smaller, and in an alloy it also counts how the atoms share the space.", "Our own script averages the atoms' charges, and gives any maximum of the density on a bond between two like atoms of a non-metal or metalloid to those atoms.", "The values leave out spin–orbit coupling.", "The remaining notes are on the crystal's structure and ground state.", "r²SCAN+rVV10 puts Cu's and Ag's filled d levels too high, so such a compound's gap is typically 0.6 to 1.1 eV too narrow, and can close.", "With spin–orbit coupling a gap in r²SCAN+rVV10 is usually too narrow, so it needn't be nearer the real one than the gap without."], "caution": "The crystal's structure or ground state is in some doubt; see the notes after the results.", "structure": {"cell": {"a": 12.886, "b": 4.441, "c": 21.128, "beta": 119.49}, "sites": [["Ag", "4g", 0.3494, 0.0126, 0.1075], ["Ag", "4g", 0.3629, 0.4729, 0.7035], ["C", "2e", 0, 0.7615, 0.25], ["C", "4g", 0.087, 0.4347, 0.8129], ["C", "4g", 0.1031, 0.4313, 0.9634], ["C", "4g", 0.1795, 0.2562, 0.9427], ["C", "4g", 0.2558, 0.0693, 0.8771], ["C", "4g", 0.3155, 0.0438, 0.446], ["N", "4g", 0.1696, 0.2581, 0.8755], ["N", "4g", 0.2675, 0.0732, 0.9861], ["H", "4g", 0.0086, 0.3807, 0.9282], ["H", "4g", 0.049, 0.0942, 0.7319], ["H", "4g", 0.0394, 0.4144, 0.3306], ["H", "4g", 0.127, 0.3731, 0.0191], ["H", "4g", 0.1158, 0.3264, 0.4612], ["H", "4g", 0.139, 0.4256, 0.296], ["H", "4g", 0.2668, 0.0376, 0.8302], ["H", "4g", 0.3894, 0.1992, 0.4692], ["I", "4g", 0.1971, 0.0329, 0.1669], ["I", "4g", 0.4847, 0.4796, 0.8599]], "relaxed_in": "r²SCAN+rVV10", "starting_structure": "a measured one from the Crystallography Open Database"}, "values": {"mean_charges_e": {"Ag": 0.36, "C": 0.4, "N": -1.31, "H": 0.06, "I": -0.38}, "charges_of_unlike_sites_e": {"Ag1": 0.4, "Ag2": 0.32, "C1": 0.01, "C2": 0.37, "C3": -0.02, "C4": 1.05, "C5": 0.33, "C6": 0.44, "H1": 0.05, "H2": 0.02, "H3": 0.05, "H4": 0.06, "H5": 0.06, "H6": 0.05, "H7": 0.11, "H8": 0.09, "I1": -0.42, "I2": -0.34}, "mean_basin_volumes_Å3": {"Ag": 21.7, "C": 9.3, "N": 12.5, "H": 6.6, "I": 44.3}}, "ground_state": {"method": "r²SCAN+rVV10", "program": "our DFT code", "energy_above_hull_meV_per_atom": 174, "magnetic_order": "none"}, "notes_on_the_results": {"notes": ["The remaining notes are on the crystal's structure and ground state.", "The ground state's band edges weren't searched for again with spin–orbit coupling, so its gap with that may be too wide."]}, "run_times": {"this_property": ["Our DFT code, r²SCAN+rVV10 single point with Bader charges (78 atoms, 42 k-points): 92 s on 16 vCPUs (Intel Xeon)."]}}